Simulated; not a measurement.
{"formula": "Ba2Ag5Ge3", "space_group": "P-4m2", "property": "orbital make-up of the electronic states", "method": {"name": "r²SCAN, with Löwdin's projections of the states", "program": "our DFT code", "known_error": "In our tests on 61 crystals, our DFT code and VASP agreed within 0.05 eV on a centre and 1 point on a share nine times in ten, but another choice of orbitals often changes a share by 10 to 60% of itself, and typically moves a centre by 0.1 eV, or by 0.3 for an early metal's d and 0.7 for a metal's p."}, "notes": ["Our DFT code projects the states on free atoms' orbitals, made orthogonal by Löwdin's method, and our own script averages over energy, so counts and shares are approximate.", "A shell's centre is the mean energy of the middle 80% of its filled states, over all its element's atoms, and its marks are the means around their 10% and 90% points. Its count includes its share of the bonds, so a formally empty shell has one too.", "Energies are from the Fermi level, and states are counted down to −12 eV, or −17 for Ba 5p, Ge 4s and Ge 4p. A shell may have gaps between its marks, so its centre is a mean and needn't be a level. Weight in a distant band can pull a mark far out, and the centre too.", "Densities of states are of both spins, and are converged to about 5%, except beside narrow peaks and in dips. Those at the Fermi level are averaged over about 0.1 eV, so beside a steep edge they take in its tail.", "The rest of the states lies in shells that aren't named, such as most elements' outer s, or in no orbital, as between the atoms. Most metals' empty p shells aren't projected on, so their neighbours' counts and shares take in part of that weight.", "The empty d shell of Ba is projected on for the shares, and not for the counts.", "The d shell of Ba is wide enough to take in part of the neighbours' states, so its weight at the Fermi level can be too high.", "These states are calculated without spin–orbit coupling, which would split Ba 5p."], "values": {"filled_shells": {"Ba 5p": {"electrons_per_atom": 6.0, "centre_eV": -13.87, "lower_mark_eV": -14.0, "upper_mark_eV": -13.4}, "Ag 4d": {"electrons_per_atom": 9.9, "centre_eV": -4.85, "lower_mark_eV": -5.7, "upper_mark_eV": -3.8}, "Ge 4s": {"electrons_per_atom": 1.6, "centre_eV": -8.25, "lower_mark_eV": -10.6, "upper_mark_eV": -2.7}, "Ge 4p": {"electrons_per_atom": 3.1, "centre_eV": -2.84, "lower_mark_eV": -7.5, "upper_mark_eV": -0.5}}, "states_at_the_fermi_level_per_eV_per_atom": 0.35, "mean_states_per_eV_per_atom_in_ranges_from_the_fermi_level": {"−1.5 to 0 eV": 0.39, "−0.3 to 0 eV": 0.36, "0 to 0.3 eV": 0.31, "0 to 1.5 eV": 0.42}, "shares_at_the_fermi_level_percent": {"Ge 4p": 36, "Ba 5d": 23, "Ge 4s": 8, "Ag 4d": 7, "the rest": 27}, "states_at_the_fermi_level_per_eV_per_atom_of_its_element": {"Ba 5d": 0.4, "Ag 4d": 0.048, "Ge 4s": 0.093, "Ge 4p": 0.42}}, "structure": {"cell": {"a": 4.742, "c": 10.673}, "sites": [["Ba", "2g", 0, 0.5, 0.2582], ["Ag", "1a", 0, 0, 0], ["Ag", "1b", 0.5, 0.5, 0], ["Ag", "1c", 0.5, 0.5, 0.5], ["Ag", "2g", 0, 0.5, 0.8657], ["Ge", "1d", 0, 0, 0.5], ["Ge", "2g", 0, 0.5, 0.6223]], "relaxed_in": "r²SCAN", "starting_structure": "a calculated one from the Alexandria database"}, "ground_state": {"method": "r²SCAN", "program": "our DFT code", "energy_above_hull_meV_per_atom": 126, "magnetic_order": "none"}, "notes_on_the_results": {"notes": ["Within 1.5 eV of the Fermi level the density of states, per eV and atom and averaged over about 0.1 eV, is highest (0.65) at +0.75 eV. Within 1.5 eV of the Fermi level it is lowest (0.19) at +0.35 eV."]}, "run_times": {"this_property": ["Our DFT code, r²SCAN single point with density of states, 2 runs (10 atoms, 256 k-points, 1,176-point k-mesh for the density of states): 28 to 58 s each on 16 vCPUs.", "Of these, the runs added for the analysis of the shells (methods run: r²SCAN) used 7.5 vCPU-minutes.", "Of these, the runs added for the analysis of the Fermi level (methods run: r²SCAN) used 15 vCPU-minutes.", "A calculation may also rest on runs that weren't added for it."]}}